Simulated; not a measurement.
{"material": "amorphous Al₃₆Si₂₈Ti₂₂Y₁₄ oxide", "family": "silicate glasses and oxynitrides", "design": {"base": "Al", "second": "Si", "second_percent": 28, "third": "Y", "third_percent": 14, "fourth": "Ti", "fourth_percent": 22, "nitrogen": 0}, "nominal_atomic_percent": {"Al": 13.09, "O": 63.64, "Si": 10.18, "Ti": 8.0, "Y": 5.09}, "method": "The learned potential PET-MAD-S 1.6 cooled 6 melts of about 99 atoms (starting temperature 3700 to 4100 K) at 81 to 89 K/ps, with its pressure corrected to DFT's, to 45% of their starting temperature, and then to 300 K in a few ps. r²SCAN+rVV10 then relaxed each glass's atoms and volume at 0 K. Springs kept the hot anions from pairing. So fast a quench leaves more disorder than a real glass has, and the composition may really crystallise or unmix. VASP then calculated the cells in r²SCAN+rVV10 at one k-point, without spin. A cell counts as relaxed if no force is over 0.15 eV/Å. A learned potential proposes how the ions follow a strain or a field, and directions in which it slides are pinned. That can leave one cell's modulus a fifth too high. The moduli are Voigt's averages, an upper bound. Neighbours are counted within 1.32 times the cation's usual distance to its three nearest anions, and their means are over the cations. The mean bond length averages each kind of bond's median. The formation energy is from the elements' crystals and molecules, whose runs had their own cutoff and k-meshes, with no correction. The electrons' responses are plain r²SCAN's. The spectrum is of independent electrons on a finer mesh, with the empty bands raised by HSE06's shift. Tauc's line is fitted where α is 30,000 to 200,000 per cm, and no gap is given where it ends well below the cells' lowest transitions. The index is at 633 nm, from ε∞ in a finite field, with that spectrum's dispersion.", "check_against_measurements": {"summary": "Against measurements on dense films and bulk glasses of oxides and oxynitrides, this method's mean error, and its root-mean-square error in a change, were: density 1% low and 5% (45 cases); Young's modulus 18% low and 21% (29 cases); index 1% high and 3% (34 cases); dielectric constant κ 3% low and 37% (76 cases); Tauc gap 13% low and 23% (31 cases, and 1 with no value). Over amorphous materials of all sorts, they were 1% high and 2% for 50 bond lengths, and 1% high and 13% for 53 coordination numbers. No formation energy or thermal conductivity was compared.", "properties": {"density": {"bar": "met", "least_change_taken_as_resolved": "12%"}, "Young's modulus": {"bar": "missed, with an error in a change of 21% (23% among films), against a bar of 11% and 64% for predicting no change", "least_change_taken_as_resolved": "26%"}, "refractive index": {"bar": "missed, with an error in a change of 4.1% among films, against a bar of 3.5% and 19% for predicting no change", "least_change_taken_as_resolved": "7%"}, "dielectric constant κ": {"bar": "missed, with an error in a change of 37% (45% among films), against a bar of 15% and 90% for predicting no change", "least_change_taken_as_resolved": "45%"}, "Tauc gap": {"bar": "missed, with an error in a change of 23%, against a bar of 9% and 39% for predicting no change", "least_change_taken_as_resolved": "26%"}, "mean bond length": {"bar": "missed, with an error in a change of 2.7% among films, against a bar of 2% and 22% for predicting no change", "least_change_taken_as_resolved": "4%"}, "mean coordination number": {"bar": "missed, with an error in a change of 13% (15% among films), against a bar of 10% and 69% for predicting no change", "least_change_taken_as_resolved": "17%"}}}, "density_g_per_cm3": {"mean": 3.397, "standard_error": 0.022, "cells": 6}, "youngs_modulus_gpa": {"mean": 107.494, "standard_error": 4.295, "cells": 6}, "refractive_index": {"mean": 1.82, "standard_error": 0.009, "cells": 4}, "static_dielectric_constant": {"mean": 10.635, "standard_error": 0.388, "cells": 4}, "tauc_gap_ev": {"mean": 4.466, "standard_error": 0.072, "cells": 4}, "mean_coordination": {"mean": 4.921, "standard_error": 0.05, "cells": 6}, "mean_bond_length_angstrom": {"mean": 1.9, "standard_error": 0.006, "cells": 6}, "formation_energy_ev_per_atom": {"mean": -3.247, "standard_error": 0.005, "cells": 6}, "reuss_lower_bound_on_youngs_modulus_gpa": 98.212, "neighbours": {"Al": {"O": {"number": 4.59, "median_distance_angstrom": 1.807}}, "O": {"Al": {"number": 0.947, "median_distance_angstrom": 1.807}, "Si": {"number": 0.64, "median_distance_angstrom": 1.629}, "Ti": {"number": 0.661, "median_distance_angstrom": 1.915}, "Y": {"number": 0.563, "median_distance_angstrom": 2.345}}, "Si": {"O": {"number": 4.033, "median_distance_angstrom": 1.629}}, "Ti": {"O": {"number": 5.208, "median_distance_angstrom": 1.915}}, "Y": {"O": {"number": 7.1, "median_distance_angstrom": 2.345}}}, "spectrum": {"note": "Near and below the gap it includes the defect states that so fast a quench leaves.", "photon_energy_ev": [3.5, 4.0, 4.5, 5.0, 5.5, 6.0, 6.5, 7.0, 7.5], "epsilon_2": [0.0, 0.001, 0.022, 0.281, 0.894, 1.52, 1.914, 1.861, 1.873]}, "notes_on_the_results": {"remarks": ["HSE06's highest filled and lowest empty levels at Γ, which may be a defect's, lie 4.38, 3.95, 4.41, 4.61 eV apart in the cells. It puts the six levels on each side of the gap 1.29 eV further apart, on average, than r²SCAN does.", "Tauc's line is fitted to the cells' mean r²SCAN spectrum of independent electrons, raised by that much, where α is 30,000 to 200,000 cm⁻¹. α first reaches 10,000 cm⁻¹ at 4.70 eV and 100,000 cm⁻¹ at 5.45 eV.", "The cells' own indices are 1.814, 1.845, 1.820, 1.800, and those cells' mean density is 3.424 g/cm³."]}, "run_times": ["melt and quench on the learned potential PET-MAD-S 1.6 (with VASP's single points, to correct its pressure), 6 runs (99 atoms): 7,253 to 11,744 s each on 4 vCPUs (AMD EPYC).", "r²SCAN+rVV10 relaxation in VASP, 6 runs (99 atoms): 243 to 1,991 s each on 16 vCPUs (AMD EPYC, Intel Xeon).", "r²SCAN response to a field in VASP, 4 runs (99 atoms): 758 to 2,874 s each on 16 vCPUs (AMD EPYC, Intel Xeon).", "r²SCAN+rVV10 force constants in VASP, 4 runs (99 atoms): 534 to 2,534 s each on 16 vCPUs (AMD EPYC).", "r²SCAN+rVV10 elastic constants in VASP, 6 runs (99 atoms): 659 to 1,482 s each on 16 vCPUs (AMD EPYC, Intel Xeon).", "HSE06 levels in VASP, 4 runs (99 atoms): 120 to 239 s each on 16 vCPUs (AMD EPYC, Intel Xeon).", "r²SCAN optical spectrum in VASP, 4 runs (99 atoms): 450 to 830 s each on 16 vCPUs (AMD EPYC, Intel Xeon)."]}